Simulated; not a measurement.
{"formula": "Rb3Y3NpO8", "space_group": "R-3m", "property": "magnetic ground state among collinear orders", "method": {"name": "r²SCAN+U (U = 1 eV on Np)", "program": "dft", "known_error": "Our tests don't give its error for the magnetic order of a compound of Np or Pu, and it can choose the wrong order, or give one to a crystal that really has none."}, "notes": ["The moments are spins alone, and a site's is that within a sphere whose radius is about 0.4 of its atom's shortest bond.", "The values with spin–orbit coupling rest on a further run, with no atom moved and the spins started along c. All the others leave it out. A small change in an actinide's spin doesn't show that the coupling matters little.", "The moments on neptunium are the spins alone, without the orbital moment, which opposes the spin and is usually as large or larger. The real moments on neptunium, and their order, may be quite different, or they may vanish.", "With spin–orbit coupling a gap in r²SCAN+U is usually too narrow, so it needn't be nearer the real one than the gap without."], "caution": "Some of these results are doubtful; see the notes after them.", "values": {"magnetic_order": "ferromagnetic", "kind_of_order_is_decided_in_this_method": false, "net_moment_μB_per_formula_unit": 3.0, "magnetisation_T": 0.13, "site_moments_μB": {"Np": 2.61}, "with_spin_orbit": {"sizes_of_spin_moments_μB": {"Np": 2.47}, "net_spin_moment_μB_per_formula_unit": 2.86}, "without_it_on_the_same_k_points": {"sizes_of_spin_moments_μB": {"Np": 2.61}, "net_spin_moment_μB_per_formula_unit": 3.0}, "list_of_orders": [{"order": "spins opposed in 2/3 of the Np–Np pairs at 6.97 Å and 1/3 at 7.72 Å", "energy_meV_per_magnetic_atom": -0.2}, {"order": "spins opposed in 2/3 of the Np–Np pairs at 6.97 Å and 2/3 at 7.72 Å", "energy_meV_per_magnetic_atom": 0.0}, {"order": "parallel spins", "energy_meV_per_magnetic_atom": 0}, {"order": "spins opposed in none of the Np–Np pairs at 6.97 Å and all at 7.72 Å", "energy_meV_per_magnetic_atom": 0.1}]}, "structure": {"cell": {"a": 6.969, "c": 19.771}, "sites": [["Rb", "9d", 0.5, 0, 0.5], ["Y", "9e", 0.5, 0, 0], ["Np", "3a", 0, 0, 0], ["O", "6c", 0, 0, 0.2766], ["O", "18h", 0.163, 0.837, 0.0557]], "relaxed_in": "r²SCAN+U (U = 1 eV on Np)", "starting_structure": "a calculated one from the Alexandria database"}, "ground_state": {"method": "r²SCAN+U", "program": "dft", "energy_above_hull_meV_per_atom": 25}, "notes_on_the_results": {"notes": ["By their coarse meshes of k-points, the list's energies can be several meV off.", "The lowest orders that were compared lie within 1 meV per magnetic atom of each other, so in this method the crystal would order only below about 10 K, if at all, unless other pairs of spins couple more strongly.", "The magnetic order is undecided, since the lowest states are too close to rank with confidence. One of them has opposed spins and no net moment, and the values are for another.", "No state is clearly lower than this one, of those found from five collinear starts. The list's distances and energies, per Np, are from rougher runs with fewer k-points, on the structure relaxed from parallel spins. With the full k-points, and relaxed only where that promised a gain, the best other state lies 0.2 meV per Np lower. That is so slight that parallel spins are shown by convention. The gap depends on the order: in r²SCAN+U and on the same k-points, another state, with opposed spins and no net moment, has a gap that is 0.14 eV wider. The list leaves out the state without moments, which lies at +2257.", "The electrons with a U may settle in several states, and this is the lowest that a search found in this cell. A run that starts from free atoms' orbitals, with high parallel spins, ends instead in another insulating state. That lies 14 meV per atom above the lowest state that a search of the orbitals finds, with both on a starting guess that a learned potential had relaxed and DFT hadn't."]}}